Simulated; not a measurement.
{"formula": "CaCuO2", "space_group": "P4/mmm", "property": "electric field gradients and quadrupole couplings", "method": {"name": "r²SCAN+U (U = 3 eV on Cu)", "program": "dft", "known_error": "In our tests on 74 crystals, none a known magnet or with a U, 83 quadrupole couplings lay typically 10% from the measured ones, but small ones can be far off, and in four salts with nearly degenerate d orbitals Fe's Mössbauer splittings were mostly 1.6 to 3 times too large."}, "notes": ["The gradients are for atoms at rest. Vzz is the tensor's principal value of largest size. A coupling is the size of eQVzz/h, for the isotope's tabulated quadrupole moment Q (Stone, IAEA, INDC(NDS)-0833, 2021).", "The gradients are those of the magnetic state, whose order, uneven filling of the orbitals or slight distortion can give a site a gradient or an asymmetry that the structure's symmetry forbids. Where it makes a site's atoms differ, the largest is given. An NQR line leaves out the hyperfine field of that order, which would split it.", "The remaining notes are on the crystal's structure and ground state.", "In our tests on ten oxides and oxychlorides of divalent Cu, the gap in r²SCAN with a U missed measured ones by 0.4 eV on average, and was from 1.0 too narrow to 0.4 too wide.", "r²SCAN+U can choose the wrong magnetic order, or give one to a crystal that really has none."], "caution": "The crystal's structure or ground state is in some doubt; see the notes after the results.", "structure": {"cell": {"a": 3.848, "c": 3.155}, "sites": [["Ca", "1a", 0, 0, 0], ["Cu", "1d", 0.5, 0.5, 0.5], ["O", "2e", 0, 0.5, 0.5]], "relaxed_in": "r²SCAN+U (U = 3 eV on Cu)", "starting_structure": "a guess, made by putting other elements into another crystal's structure, and relaxing or resizing it with learned potentials"}, "values": {"sites": {"Ca": {"Vzz_1e21_V_per_m2": -1.08, "asymmetry": 0.0, "isotope": "43Ca", "quadrupole_coupling_size_MHz": 1.06, "highest_NQR_line_MHz": 0.227}, "Cu": {"Vzz_1e21_V_per_m2": -2.64, "asymmetry": 0.0, "Vzz_axis": "along c", "isotope": "63Cu", "quadrupole_coupling_size_MHz": 14.1, "highest_NQR_line_MHz": 7.03}, "O": {"Vzz_1e21_V_per_m2": 11.3, "asymmetry": 0.38, "isotope": "17O", "quadrupole_coupling_size_MHz": 6.99, "highest_NQR_line_MHz": 2.04}}}, "ground_state": {"method": "r²SCAN+U", "program": "dft", "energy_above_hull_meV_per_atom": 13, "magnetic_order": "antiferromagnetic"}, "notes_on_the_results": {"notes": ["By Löwdin's projections, Cu's d orbitals hold 9.34 electrons, and dxy + dx²−y² − (dxz + dyz)/2 − dz² is −0.50, with z along the axis of Vzz. These counts move charge from anions to cations, so they compare only between sites with like neighbours, and to about 0.03 electron. A positive imbalance makes Vzz more positive, but uneven p orbitals, which aren't counted, often outweigh it.", "The remaining notes are on the crystal's structure and ground state.", "The crystal's relaxation began in space group Cmme with 8 atoms in the primitive cell, and ended within 0.03 Å of the higher symmetry of space group P4/mmm.", "The electrons with a U may settle in several states, and this is the lowest that a search found in this cell."]}, "run_times": {"this_property": ["r²SCAN+U single point with electric field gradients (16 atoms, 192 k-points, spin-polarised): 12 s on 16 vCPUs (AMD EPYC).", "r²SCAN+U single point (16 atoms, 192 k-points, spin-polarised): 14 s on 16 vCPUs (AMD EPYC).", "Together these used 6.9 vCPU-minutes."]}}